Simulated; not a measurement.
{"guest": "Si", "face": "Nb(110)", "about": "Si in place of Nb, from the face inwards. That bears on whether it gathers at the face of a growing film of Nb, or is buried in it.", "method": "Plane-wave PAW DFT in VASP 6.6.1, with its usual datasets at 450 eV. rev-vdW-DF2 made the structures, from the proposals of the learned potential PET-MAD. RPBE, BEEF-vdW and r²SCAN+rVV10 are single points on those, with all lengths scaled to each one's own lattice. The face is an ideal one, in a small cell with no other defect, and energies are electronic unless they say otherwise. The slab is Nb48, 11.6 Å thick with its lowest 16 atoms held, in a cell of 0.61 nm² by 25.1 Å. Its k-mesh is 3×3 for structures and 4×4 shifted for energies, which are extrapolated from a Gaussian smearing of 0.2 eV, and have a dipole correction. The slab's runs have no spin, and each state was tested for a magnet from one start in rev-vdW-DF2. Against rev-vdW-DF2's, lengths are +1.2% in RPBE, +0.8% in BEEF-vdW, +0.1% in r²SCAN+rVV10. The guest is counted from solid Si, and the atom that it replaces from solid Nb.", "search": "One Nb atom was replaced in each of 3 of its planes. At each site, PET-MAD relaxed 32 starts up to 1.5 Å off the site, and DFT the lowest one or two that stayed within 2.4 Å of it and left the other atoms on theirs. Any structure in which whole planes of the film had slid was set aside, even if lower, since these values are for the unfaulted film. The guest may be lower between the atoms, on top of the face, or where a neighbour has filled the site, none of which is sought here, and nor is any barrier.", "known_errors": ["Our check against measurements, mostly quoted ones, had only lone atoms in pure metals, with no halogen and only two on a lattice site. It added the interstitials' zero-point energies. For the deepest H's energy against the enthalpy of solution in the bulk, in 14 cases (H), rev-vdW-DF2 was off by a mean 0.11 eV (24% of their mean size), and by 21% in the changes between them, which met our mark. The first figure is 42% in RPBE, 52% in BEEF-vdW and 23% in r²SCAN+rVV10. For the face's state against the deepest, beside the enthalpy of segregation, in 15 cases (C, S, Si and H), rev-vdW-DF2 was off by a mean 0.29 eV (23% of their mean size), and by 56% in the changes between them, which missed our mark. The first figure is 25% in RPBE, 25% in BEEF-vdW and 30% in r²SCAN+rVV10. Those on a lattice site were off by 0.70 eV (50%) and 0.75 eV (79%), against measurements that we had marked beforehand as weak.", "In random samples, the differences between a case's states and tops moved by a mean 0.01 eV (1% of their mean size) and at most 0.10 eV, in 174 cases, with two more k-points each way in rev-vdW-DF2. Lone atoms' formation energies then moved by a mean 0.01 eV (1% of their mean size) and at most 0.14 eV, in 171 cases. The Bader charges' grid wasn't tested.", "Our DFT code, a second code with its own datasets, differed on the energies between states and tops by a mean 0.02 eV (1% of their mean size) and at most 0.14 eV, in 122 cases, and in r²SCAN+rVV10 by a mean 0.02 eV (1% of their mean size) and at most 0.15 eV, in 122 cases. It didn't repeat the formation energies.", "On lattice sites, a larger slab moved those differences in rev-vdW-DF2 by a mean 0.11 eV (13% of their mean size) and at most 0.53 eV, in 18 cases, and the formation energies by a mean 0.09 eV (5% of their mean size) and at most 0.59 eV, in 20 cases.", "Between the atoms, a larger slab moved those differences in rev-vdW-DF2 by a mean 0.08 eV (4% of their mean size) and at most 0.37 eV, in 9 cases, and the formation energies by a mean 0.05 eV (4% of their mean size) and at most 0.20 eV, in 9 cases.", "With three times the starts, on the same potential, 1 of 119 states and 1 of 15 tops were new or over 0.05 eV lower."], "sites": [{"site_under_the_outermost_atoms_Å": 0.0, "the_guest_lies": "in the site", "formation_energy_eV": {"rev-vdW-DF2": -1.32, "RPBE": -1.31, "BEEF-vdW": -1.31, "r²SCAN+rVV10": -1.51, "range": "0.20 eV, 15% of their mean size", "signs": "agree"}, "energy_over_that_at_4.6_Å_eV": {"rev-vdW-DF2": -0.22, "RPBE": -0.27, "BEEF-vdW": -0.25, "r²SCAN+rVV10": -0.26, "range": "0.05 eV, 20% of their mean size", "signs": "agree"}, "in_rev-vdW-DF2": {"move_off_the_site_Å": 0.17, "height_over_the_clean_face's_outermost_atoms_Å": -0.17, "nearest_neighbours_Å": {"Nb": [2.7, 2.7, 2.91, 2.91, 2.91, 2.91, 3.07, 3.07, 3.2, 3.2]}, "bader_charge_e": -0.94, "largest_move_of_a_film_atom_Å": 0.1, "it_and_its_neighbours_Å": "Si 0.00 0.00 -0.17; Nb 1.37 -0.97 -2.28; Nb -1.37 0.97 -2.28; Nb -0.01 -2.90 -0.02; Nb -2.73 -0.98 -0.02; Nb 0.01 2.91 -0.02; Nb 2.73 0.98 -0.02; Nb -1.33 -1.88 -2.20; Nb 1.33 1.88 -2.20; Nb -2.61 1.85 0.00; Nb 2.61 -1.85 0.00"}}, {"site_under_the_outermost_atoms_Å": 2.2, "the_guest_lies": "in the site", "formation_energy_eV": {"rev-vdW-DF2": -0.75, "RPBE": -0.7, "BEEF-vdW": -0.71, "r²SCAN+rVV10": -0.92, "range": "0.22 eV, 29% of their mean size", "signs": "agree"}, "energy_over_that_at_4.6_Å_eV": {"rev-vdW-DF2": 0.36, "RPBE": 0.33, "BEEF-vdW": 0.34, "r²SCAN+rVV10": 0.33, "range": "0.03 eV, 9% of their mean size", "signs": "agree"}, "in_rev-vdW-DF2": {"move_off_the_site_Å": 0.06, "height_over_the_clean_face's_outermost_atoms_Å": -2.31, "nearest_neighbours_Å": {"Nb": [2.8, 2.8, 2.81, 2.81, 2.83, 2.83, 2.83, 2.83, 3.16, 3.16, 3.19, 3.19, 3.23, 3.23]}, "bader_charge_e": -0.88, "largest_move_of_a_film_atom_Å": 0.13, "it_and_its_neighbours_Å": "Si 0.00 0.00 -2.31; Nb -1.35 0.95 -0.05; Nb 1.35 -0.95 -0.05; Nb 1.34 -0.95 -4.59; Nb -1.34 0.95 -4.59; Nb -0.02 2.83 -2.25; Nb 2.67 0.93 -2.25; Nb -2.67 -0.93 -2.25; Nb 0.02 -2.83 -2.25; Nb 1.29 1.82 -0.07; Nb -1.29 -1.82 -0.07; Nb 1.32 1.86 -4.54; Nb -1.32 -1.86 -4.54; Nb -2.64 1.86 -2.28; Nb 2.64 -1.86 -2.28"}}, {"site_under_the_outermost_atoms_Å": 4.6, "the_guest_lies": "in the site", "formation_energy_eV": {"rev-vdW-DF2": -1.1, "RPBE": -1.03, "BEEF-vdW": -1.05, "r²SCAN+rVV10": -1.25, "range": "0.22 eV, 20% of their mean size", "signs": "agree"}, "in_rev-vdW-DF2": {"move_off_the_site_Å": 0.01, "height_over_the_clean_face's_outermost_atoms_Å": -4.59, "nearest_neighbours_Å": {"Nb": [2.82, 2.82, 2.83, 2.83, 2.83, 2.83, 2.84, 2.84, 3.22, 3.22, 3.22, 3.23, 3.26, 3.26]}, "bader_charge_e": -0.96, "largest_move_of_a_film_atom_Å": 0.08, "it_and_its_neighbours_Å": "Si 0.00 0.00 -4.59; Nb -1.34 0.94 -2.29; Nb 1.34 -0.95 -2.29; Nb 2.67 0.93 -4.61; Nb -0.01 2.83 -4.61; Nb 0.01 -2.83 -4.61; Nb -2.67 -0.93 -4.61; Nb 1.33 -0.94 -6.91; Nb -1.33 0.94 -6.91; Nb 2.63 -1.86 -4.61; Nb -2.63 1.86 -4.60; Nb 1.33 1.87 -2.32; Nb -1.33 -1.88 -2.32; Nb -1.33 -1.88 -6.89; Nb 1.33 1.88 -6.89"}}], "run_times": ["rev-vdW-DF2 single points on a crystal at several volumes in VASP, 2 runs (1 to 2 atoms): 382 to 395 s each on 16 vCPUs (AMD EPYC).", "RPBE single points on a crystal at several volumes in VASP, 2 runs (1 to 2 atoms): 23 to 25 s each on 16 vCPUs (AMD EPYC, Intel Xeon).", "BEEF-vdW single points on a crystal at several volumes in VASP, 2 runs (1 to 2 atoms): 380 to 395 s each on 16 vCPUs (AMD EPYC).", "r²SCAN+rVV10 single points on a crystal at several volumes in VASP, 2 runs (1 to 2 atoms): 96 to 367 s each on 16 vCPUs (AMD EPYC).", "a search with the learned potential PET-MAD, 4 runs (48 atoms): 42 to 98 s each on 16 vCPUs (AMD EPYC).", "rev-vdW-DF2 relaxation of a slab in VASP, with the learned potential PET-MAD choosing the steps, 5 runs (48 atoms): 1,000 to 1,862 s each on 16 vCPUs (AMD EPYC, Intel Xeon).", "rev-vdW-DF2 single point on a slab in VASP, with Bader's charges by critic2, 4 runs (48 atoms): 690 to 1,199 s each on 16 vCPUs (AMD EPYC).", "RPBE, BEEF-vdW and r²SCAN+rVV10 single points on a slab in VASP, 4 runs (48 atoms): 2,698 to 5,967 s each on 16 vCPUs (AMD EPYC).", "rev-vdW-DF2 test for spin in VASP, 4 runs (48 atoms): 1,297 to 2,526 s each on 16 vCPUs (AMD EPYC, Intel Xeon)."]}